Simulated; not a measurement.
{"formula": "CsH2PO3Se", "space_group": "Cm", "property": "band gap", "method": {"name": "HSE06, without phonons or spin–orbit coupling, but for the values that name the coupling", "program": "dft", "known_error": "In our tests on crystals other than halides to which it gave 4 to 6 eV, HSE06 missed 14 measured band gaps by 0.4 eV on average, nearly always too narrow, and 28 edges of absorption by as much, either way."}, "notes": ["The change that spin–orbit coupling makes to the gap is from HSE06 made self-consistent with it.", "Coordinates of k are in the reciprocal axes of the conventional cell."], "structure": {"cell": {"a": 6.762, "b": 6.632, "c": 6.539, "beta": 104.81}, "sites": [["Cs", "2a", 0, 0, 0], ["H", "4b", 0.1607, 0.2065, 0.5879], ["P", "2a", 0.4912, 0, 0.5219], ["O", "2a", 0.2676, 0, 0.5261], ["O", "4b", 0.0978, 0.3133, 0.6599], ["Se", "2a", 0.5545, 0, 0.2191]], "relaxed_in": "r²SCAN", "starting_structure": "a calculated one from the Open Quantum Materials Database"}, "values": {"band_gap_eV": 5.07, "gap_type": "direct", "valence_top_at": "Γ", "conduction_bottom_at": "Γ", "least_direct_gap_eV": 5.07, "band_gap_with_spin_orbit_eV": 4.95, "gap_type_with_spin_orbit": "indirect, but nearly direct", "valence_top_with_spin_orbit_at": "zone-boundary point k = (0, 0, 0.5)", "least_direct_gap_with_spin_orbit_eV": 4.97}, "ground_state": {"method": "r²SCAN", "program": "dft", "energy_above_hull_meV_per_atom": 8, "band_gap_eV": 4.43, "magnetic_order": "none"}, "notes_on_the_results": {"notes": ["The valence bands are as high at the zone-boundary point k = (0, 0, 0.5), to within 0.01 eV."]}, "run_times": {"this_property": ["HSE06 single point with band energies (8 atoms, 45 k-points, bands at 5 k-points): 10 s on 16 vCPUs (Intel Xeon).", "r²SCAN+SOC single point with band energies (8 atoms, 45 k-points, with a search for the band edges over many further k-points): 4 s on 16 vCPUs (AMD EPYC).", "HSE06+SOC single point with band energies (8 atoms, 45 k-points, bands at 1 k-point): 23 s on 16 vCPUs (AMD EPYC).", "Together these used 9.9 vCPU-minutes."]}}